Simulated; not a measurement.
{"material": "amorphous SiO₂/largely crystalline HfO₂ with an oxide layer of 50% Ba and 50% In, at 3.6×10¹⁴ cations/cm²", "family": "thinner and thicker dipole layers between amorphous silica and largely crystalline hafnia", "design": {"dopant": "Ba", "codopant": "In", "share": 50, "cations": 4}, "added_cations_1e14_per_cm2": {"Ba": 1.81, "In": 1.81}, "method": "Learned potentials made this structure. NEP89 quenched the two films, and PET-MAD relaxed them, and then, with every mass set to 25 u, melted the middle of the stack at 5000 K, held it at 3200 K for 4.5 ps, cooled it to 1400 K in 9 ps and then to 100 K, and relaxed it. r²SCAN at 500 eV (PAW, Γ point, dipole correction) then relaxed it for up to 12 steps, towards 0.12 eV/Å. Atoms tagged 0 stayed where the potentials put them, and those tagged 2 moved as one body. The undoped stacks' and crystalline oxides' values were calculated beforehand in the DFT code, with the same PAW files. A threshold shift is the vacuum step of a blank, which is the same stack with a layer of HfO₂, less this stack's. The blank's layer has as many cations as this one. What HSE06 adds to the blank is taken from a blank with eight. No cell was tested for whether bonds still join the silica to the hafnia.", "check_against_measurements": "At this dose the method failed its check. With La, Al and Y, mean shifts from the blank were 0.165 V off, where predicting no shift gives 0.166, though the three came out in the measured order. From the stack with no layer, which wasn't the check's zero, they were 0.05 V off. The measured values were interpolated or scaled from other doses, and the other elements and quantities are unchecked at this one. No measured shift was compared for Ba. No measured shift was compared for In.", "limits": "There is no silicon channel, gate metal or fixed charge, and the layer was put at the interface by hand. The potentials have no explicit long-range electrostatics. PET-MAD's energies favour large dipoles more than r²SCAN's do, so it probably exaggerates differences between layers. The slab's free faces can set its gap. The melt's height is fixed by an assumed volume for each oxide, which the added thickness mostly repeats.", "note": "This is one small glass. Its step scatters from glass to glass by 0.6 to 1.2 V, depending on the layer, so only the mean of many is a prediction. A state's shares are as the DFT code divides it among the atoms, and another division would give other shares.", "zero_of_the_shifts": "The blank only adds HfO₂ to HfO₂, which should shift nothing, yet its vacuum step lies 0.21 ± 0.05 V from that of the stack with no layer, for an unknown cause. So the zero of these shifts is unsure by about that much, and those from the blank were mostly more negative than the measured ones.", "threshold_shift_of_all_cells_V": {"mean": -0.468, "standard_error": 0.082, "cells": 128, "mean_from_the_stack_with_no_layer": -0.255}, "r2SCAN": {"vacuum_step_hafnia_less_silica_eV": 0.304, "slab_gap_eV": 2.642, "highest_filled_state_shares": {"Si": 0.0, "O": 0.96, "Hf": 0.04, "In": 0.0, "Ba": 0.0}, "lowest_empty_state_shares": {"Si": 0.03, "O": 0.48, "Hf": 0.19, "In": 0.29, "Ba": 0.01}, "threshold_shift_V": -2.711, "largest_force_left_eV_per_angstrom": 0.053, "dopants": {"Ba": {"effective_coordination_number": 5.52, "oxygen_bond_angstrom": 2.695, "share_of_its_oxygens_on_Si": 0.77, "share_of_its_oxygens_on_Hf": 0.38}, "In": {"effective_coordination_number": 4.84, "oxygen_bond_angstrom": 2.154, "share_of_its_oxygens_on_Si": 0.55, "share_of_its_oxygens_on_Hf": 0.73}}, "Si_O_Si_bridges": 39, "oxygens_on_one_Si": 18, "O_O_bonds": 0}, "structure_from_the_learned_potentials": {"cell_angstrom": [10.5, 10.5, 28.0], "elements": "Si O O O O O Si O O O O O Si Si O Si O O O Si O O O Si O Si Si Si O O Si Si O Si Si Si O O O Si Si O Si O O Si O O O O O Si O Si O O O O Si O Si O Si O O O O O O O O O O O O O O O Hf Hf O O O O O Hf Hf Hf Hf O O O O O O O Hf O Hf Hf O Hf O Hf Hf O O O O O Hf O O O O O O Hf O O O Hf O O Hf Hf O Hf O O Hf O Hf Hf O Hf O O O O O O Hf Hf O In Ba O Ba O O In O", "tags": "110111110011111110000100100001110110001000001000001010101010001011100111111222121221212111212211212222212221112112122112121111122212212211122211111111111", "positions_angstrom": [[9.684, 1.604, 11.832], [1.115, 7.856, 12.095], [5.498, 1.942, 7.803], [10.359, 0.238, 12.362], [8.284, 8.22, 12.345], [3.854, 7.53, 10.055], [2.574, 6.738, 9.454], [0.767, 5.242, 12.815], [8.62, 5.064, 6.703], [3.021, 6.167, 8.009], [3.172, 6.271, 12.858], [6.987, 3.825, 10.814], [5.409, 7.722, 10.618], [6.844, 2.696, 11.99], [6.273, 6.363, 10.97], [4.744, 8.977, 17.928], [8.745, 5.324, 11.898], [2.45, 4.68, 5.8], [6.457, 4.384, 8.032], [3.416, 8.642, 6.264], [3.221, 0.674, 7.443], [8.197, 5.738, 9.307], [1.993, 8.897, 7.06], [6.089, 3.212, 6.98], [4.953, 0.026, 17.383], [8.752, 9.887, 7.325], [2.376, 6.126, 6.494], [6.188, 8.374, 7.815], [5.011, 3.895, 5.977], [3.24, 3.127, 11.975], [3.864, 6.902, 14.196], [3.968, 1.827, 11.537], [9.232, 0.253, 6.025], [7.554, 5.342, 10.762], [9.792, 4.582, 12.914], [0.744, 7.982, 7.586], [3.233, 3.182, 7.795], [9.786, 8.64, 7.497], [1.258, 7.727, 9.123], [7.53, 5.58, 7.819], [8.826, 3.444, 6.604], [0.48, 1.343, 7.643], [0.002, 1.269, 6.083], [3.533, 9.895, 5.234], [1.995, 5.791, 10.599], [3.462, 3.5, 6.196], [7.404, 2.807, 6.133], [4.726, 8.61, 7.197], [8.807, 0.345, 8.644], [3.287, 2.171, 5.289], [9.169, 7.701, 16.958], [3.953, 1.818, 8.344], [10.442, 9.539, 15.291], [2.821, 0.724, 5.836], [5.482, 6.861, 14.121], [9.991, 2.781, 5.676], [6.711, 3.416, 13.423], [9.069, 2.975, 8.146], [9.024, 9.141, 16.055], [6.768, 6.92, 7.397], [9.789, 1.638, 8.703], [0.836, 6.633, 6.656], [1.719, 6.347, 12.122], [7.237, 9.408, 7.151], [3.398, 0.53, 12.443], [10.281, 1.748, 10.246], [10.067, 2.998, 12.613], [3.229, 7.18, 5.583], [1.272, 0.677, 5.322], [7.881, 2.607, 16.288], [8.072, 1.62, 11.843], [6.156, 8.513, 9.406], [5.108, 5.562, 18.073], [2.822, 5.128, 19.182], [4.602, 1.539, 15.083], [10.037, 5.398, 22.717], [1.98, 5.404, 22.756], [7.548, 3.656, 20.948], [1.509, 3.549, 18.655], [0.832, 0.148, 22.337], [1.31, 6.704, 17.113], [10.074, 3.647, 20.76], [1.981, 8.897, 22.757], [8.037, 8.692, 14.913], [4.782, 5.41, 22.698], [8.324, 3.558, 18.104], [3.412, 8.902, 21.222], [4.737, 3.69, 18.456], [10.037, 5.92, 16.196], [3.556, 9.286, 19.038], [4.783, 1.909, 22.7], [2.588, 10.413, 16.003], [10.074, 7.15, 20.76], [4.823, 7.154, 20.74], [1.005, 9.531, 17.856], [10.362, 4.23, 17.587], [8.665, 5.405, 21.244], [6.133, 8.225, 18.194], [8.664, 1.906, 21.244], [0.832, 7.15, 22.339], [7.55, 7.157, 20.949], [6.073, 0.158, 22.332], [4.782, 8.907, 22.696], [3.923, 10.374, 14.313], [0.834, 3.649, 22.339], [2.294, 0.15, 20.939], [4.822, 3.653, 20.744], [2.747, 3.908, 17.135], [9.322, 4.816, 14.472], [6.4, 2.588, 18.42], [6.074, 3.656, 22.332], [5.346, 3.503, 16.366], [8.933, 1.896, 19.049], [7.222, 5.407, 22.761], [3.351, 2.125, 18.978], [2.296, 3.653, 20.942], [10.037, 8.906, 22.716], [6.654, 8.365, 13.427], [3.43, 5.878, 15.369], [1.984, 1.899, 22.756], [5.752, 9.843, 14.38], [6.074, 7.157, 22.329], [8.282, 5.384, 19.143], [3.774, 8.033, 16.968], [3.289, 6.06, 17.383], [7.804, 7.256, 18.523], [8.65, 10.37, 17.015], [3.413, 1.902, 21.225], [7.224, 1.909, 22.766], [7.546, 0.159, 20.95], [2.627, 0.346, 18.003], [7.222, 8.909, 22.762], [3.412, 5.405, 21.224], [9.882, 0.115, 18.629], [2.294, 7.152, 20.937], [8.664, 8.908, 21.243], [8.764, 8.886, 19.184], [0.981, 1.545, 18.36], [0.362, 7.167, 14.841], [4.821, 0.156, 20.743], [10.042, 1.899, 22.713], [10.072, 0.146, 20.757], [1.58, 8.476, 16.043], [6.067, 1.648, 16.5], [3.099, 8.363, 14.443], [7.186, 4.301, 15.153], [3.053, 3.531, 14.404], [5.314, 8.634, 11.911], [1.724, 10.005, 10.657], [3.692, 1.432, 9.894], [5.572, 1.772, 11.673], [10.011, 8.654, 13.271], [8.013, 5.396, 16.693]]}, "structure_after_r2SCAN": {"cell_angstrom": [10.5, 10.5, 28.0], "elements": "Si O O O O O Si O O O O O Si Si O Si O O O Si O O O Si O Si Si Si O O Si Si O Si Si Si O O O Si Si O Si O O Si O O O O O Si O Si O O O O Si O Si O Si O O O O O O O O O O O O O O O Hf Hf O O O O O Hf Hf Hf Hf O O O O O O O Hf O Hf Hf O Hf O Hf Hf O O O O O Hf O O O O O O Hf O O O Hf O O Hf Hf O Hf O O Hf O Hf Hf O Hf O O O O O O Hf Hf O In Ba O Ba O O In O", "tags": "110111110011111110000100100001110110001000001000001010101010001011100111111222121221212111212211212222212221112112122112121111122212212211122211111111111", "positions_angstrom": [[9.713, 1.705, 11.816], [1.05, 7.936, 11.978], [5.498, 1.942, 7.803], [10.392, 0.343, 12.339], [8.231, 8.374, 12.225], [3.855, 7.552, 10.02], [2.575, 6.755, 9.443], [0.804, 5.344, 12.814], [8.62, 5.064, 6.703], [3.021, 6.167, 8.009], [3.178, 6.493, 12.756], [7.018, 3.9, 10.775], [5.396, 7.767, 10.6], [6.869, 2.785, 11.96], [6.274, 6.424, 10.968], [4.689, 9.298, 17.778], [8.782, 5.427, 11.851], [2.45, 4.68, 5.8], [6.457, 4.384, 8.032], [3.416, 8.642, 6.264], [3.221, 0.674, 7.443], [8.203, 5.788, 9.287], [1.993, 8.897, 7.06], [6.089, 3.212, 6.98], [4.915, 0.331, 17.21], [8.752, 9.887, 7.325], [2.376, 6.126, 6.494], [6.188, 8.374, 7.815], [5.011, 3.895, 5.977], [3.385, 3.353, 11.873], [3.828, 7.151, 14.104], [4.008, 1.98, 11.502], [9.232, 0.253, 6.025], [7.567, 5.421, 10.75], [9.815, 4.698, 12.89], [0.744, 7.982, 7.586], [3.233, 3.182, 7.795], [9.786, 8.64, 7.497], [1.262, 7.741, 9.113], [7.53, 5.58, 7.819], [8.826, 3.444, 6.604], [0.48, 1.343, 7.643], [0.002, 1.269, 6.083], [3.533, 9.895, 5.234], [1.979, 5.813, 10.578], [3.462, 3.5, 6.196], [7.404, 2.807, 6.133], [4.726, 8.61, 7.197], [8.807, 0.345, 8.644], [3.287, 2.171, 5.289], [9.149, 8.024, 16.844], [3.953, 1.818, 8.344], [10.41, 9.815, 15.158], [2.821, 0.724, 5.836], [5.457, 7.077, 14.067], [9.991, 2.781, 5.676], [6.761, 3.536, 13.371], [9.069, 2.975, 8.146], [8.994, 9.437, 15.923], [6.768, 6.92, 7.397], [9.789, 1.638, 8.703], [0.836, 6.633, 6.656], [1.704, 6.459, 12.067], [7.237, 9.408, 7.151], [3.354, 0.746, 12.417], [10.298, 1.803, 10.227], [10.1, 3.114, 12.575], [3.229, 7.18, 5.583], [1.272, 0.677, 5.322], [7.853, 2.946, 16.182], [8.103, 1.714, 11.824], [6.162, 8.539, 9.395], [5.037, 5.858, 17.961], [2.703, 5.481, 19.03], [4.601, 1.826, 14.962], [9.952, 5.744, 22.553], [1.895, 5.75, 22.592], [7.463, 4.002, 20.784], [1.437, 3.874, 18.538], [0.747, 0.495, 22.173], [1.256, 7.026, 16.988], [9.989, 3.994, 20.595], [1.896, 9.244, 22.592], [8.034, 8.925, 14.777], [4.696, 5.756, 22.534], [8.264, 3.896, 17.98], [3.327, 9.249, 21.058], [4.667, 3.988, 18.313], [9.978, 6.209, 16.09], [3.495, 9.608, 18.878], [4.698, 2.256, 22.536], [2.546, 10.711, 15.89], [9.989, 7.496, 20.596], [4.738, 7.501, 20.575], [0.934, 9.862, 17.722], [10.297, 4.542, 17.445], [8.58, 5.752, 21.08], [6.076, 8.547, 18.036], [8.579, 2.252, 21.08], [0.747, 7.497, 22.174], [7.465, 7.504, 20.784], [5.988, 0.504, 22.167], [4.697, 9.253, 22.532], [3.928, 10.633, 14.278], [0.748, 3.996, 22.174], [2.209, 0.496, 20.774], [4.737, 3.999, 20.579], [2.692, 4.216, 17.014], [9.316, 4.995, 14.414], [6.326, 2.886, 18.271], [5.989, 4.003, 22.167], [5.318, 3.828, 16.2], [8.858, 2.231, 18.894], [7.137, 5.754, 22.597], [3.263, 2.451, 18.835], [2.211, 3.999, 20.777], [9.952, 9.252, 22.552], [6.621, 8.582, 13.342], [3.352, 6.136, 15.256], [1.899, 2.245, 22.592], [5.756, 10.089, 14.262], [5.989, 7.504, 22.164], [8.232, 5.726, 18.984], [3.731, 8.331, 16.827], [3.23, 6.372, 17.26], [7.751, 7.598, 18.389], [8.59, 10.697, 16.83], [3.328, 2.249, 21.06], [7.14, 2.255, 22.602], [7.461, 0.505, 20.786], [2.546, 0.668, 17.884], [7.137, 9.255, 22.598], [3.327, 5.751, 21.06], [9.798, 0.459, 18.475], [2.208, 7.499, 20.773], [8.579, 9.255, 21.078], [8.673, 9.253, 19.019], [0.902, 1.876, 18.21], [0.311, 7.422, 14.708], [4.736, 0.502, 20.579], [9.957, 2.246, 22.548], [9.987, 0.492, 20.593], [1.52, 8.779, 15.94], [6.064, 1.958, 16.373], [3.078, 8.62, 14.32], [7.091, 4.617, 15.042], [2.997, 3.77, 14.319], [5.254, 8.746, 11.836], [1.784, 10.059, 10.661], [3.703, 1.481, 9.894], [5.61, 1.839, 11.632], [9.96, 8.788, 13.175], [7.948, 5.757, 16.534]]}, "run_times": ["melt and quench of 2 cells with the learned potential PET-MAD, 64 runs (153 atoms): 2,117 to 4,718 s each on 4 vCPUs (AMD EPYC, Intel Xeon).", "r²SCAN relaxation, 128 runs (153 atoms): 93 to 873 s each on 16 vCPUs (AMD EPYC, Intel Xeon).", "HSE06 single point, 4 runs (153 atoms): 339 to 853 s each on 16 vCPUs (AMD EPYC, Intel Xeon)."]}